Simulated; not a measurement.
{"formula": "Ca2Rh2InSn3", "space_group": "Cm", "property": "Mössbauer parameters", "of": {"nucleus": "119Sn"}, "method": {"name": "r²SCAN", "program": "dft", "known_error": "In our tests its isomer shifts missed 27 measured ones by 0.12 mm/s on average, and its splittings were typically a quarter off, and too large for tin(II)."}, "notes": ["The parameters are for atoms at rest. Velocities are for the γ ray of 23.87 keV. The splitting has the sign of eQVzz, for the excited level's tabulated quadrupole moment Q of −132 mb (Stone, IAEA, INDC(NDS)-0833, 2021). A site's number counts its element's sites in the structure's order.", "The isomer shift is against CaSnO₃ or SnO₂, from the density at the nucleus by a straight line that is fitted to the measured shifts of 27 sites. How well it ranks similar crystals hasn't been tested.", "Spin–orbit coupling is left out, which can move the gradients at and beside In and Sn. In our tests it moved some heavy elements' by next to nothing, and Bi's in Bi₂Se₃ by over half."], "values": {"sites": {"Sn1": {"isomer_shift_mm_per_s": 1.82, "quadrupole_splitting_mm_per_s": -1.29, "Vzz_1e21_V_per_m2": 15.5, "asymmetry": 0.03, "Vzz_axis": "along a"}, "Sn2": {"isomer_shift_mm_per_s": 1.83, "quadrupole_splitting_mm_per_s": -1.22, "Vzz_1e21_V_per_m2": 14.4, "asymmetry": 0.37, "Vzz_axis": "at 59° to its shortest bond (to Rh)"}, "Sn3": {"isomer_shift_mm_per_s": 1.79, "quadrupole_splitting_mm_per_s": -1.03, "Vzz_1e21_V_per_m2": 12.2, "asymmetry": 0.37, "Vzz_axis": "at 62° to its shortest bond (to Rh)"}}, "mean_isomer_shift_mm_per_s": 1.81}, "structure": {"cell": {"a": 10.785, "b": 4.384, "c": 7.516, "beta": 90.39}, "sites": [["Ca", "2a", 0, 0, 0], ["Ca", "2a", 0.1323, 0, 0.5016], ["Rh", "2a", 0.2761, 0, 0.9974], ["Rh", "2a", 0.8542, 0, 0.5091], ["In", "2a", 0.4218, 0, 0.2998], ["Sn", "2a", 0.4201, 0, 0.7011], ["Sn", "2a", 0.7103, 0, 0.8023], ["Sn", "2a", 0.7161, 0, 0.2051]], "relaxed_in": "r²SCAN", "starting_structure": "a calculated one from the Open Quantum Materials Database"}, "ground_state": {"method": "r²SCAN", "program": "dft", "energy_above_hull_meV_per_atom": 0, "magnetic_order": "none"}, "notes_on_the_results": {"notes": ["By Löwdin's projections, Sn1's valence shell holds 1.36 s and 2.78 p electrons, of which the p orbital along the axis of Vzz holds 0.83 electrons, and the two across it 0.98 each on average; Sn2's valence shell holds 1.38 s and 2.78 p electrons, of which the p orbital along the axis of Vzz holds 0.84 electrons, and the two across it 0.97 each on average; Sn3's valence shell holds 1.34 s and 2.80 p electrons, of which the p orbital along the axis of Vzz holds 0.87 electrons, and the two across it 0.97 each on average. These counts move charge from anions to cations, so they compare only between sites with like neighbours, and to about 0.03 electron. In our tests an imbalance of under 0.2 electron followed the gradient poorly. In a few test crystals an s electron was worth about +3.6 mm/s of shift, and a p electron −0.4."]}, "run_times": {"this_property": ["r²SCAN single point with electric field gradients, 2 runs (8 atoms): 30 s (1,080 k-points) and 73 s (2,240 k-points) on 16 vCPUs (AMD EPYC).", "r²SCAN single point (8 atoms, 540 k-points): 23 s on 16 vCPUs (AMD EPYC).", "Together these used 34 vCPU-minutes."]}}